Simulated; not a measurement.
{"material": "amorphous SiO₂/largely crystalline HfO₂ with an oxide layer of 50% Ca and 50% Pb", "family": "dipole layers between amorphous silica and largely crystalline hafnia", "design": {"dopant": "Ca", "codopant": "Pb", "share": 50}, "added_cations_1e14_per_cm2": {"Ca": 3.63, "Pb": 3.63}, "method": "Learned potentials made this structure. NEP89 quenched the two films, and PET-MAD relaxed them, and then, with every mass set to 25 u, melted the middle of the stack at 5000 K, held it at 3200 K for 4.5 ps, cooled it to 1400 K in 9 ps and then to 100 K, and relaxed it. r²SCAN at 500 eV (PAW, Γ point, dipole correction) then relaxed it for up to 12 steps, towards 0.12 eV/Å. Atoms tagged 0 stayed where the potentials put them, and those tagged 2 moved as one body. The undoped stacks' and crystalline oxides' values were calculated beforehand in the DFT code, with the same PAW files. A threshold shift is the vacuum step of a blank, which is the same stack with a layer of HfO₂, less this stack's.", "check_against_measurements": "This method missed its check: for six elements, differences between mean shifts were 0.32 V off, where 0.25 was allowed and predicting no change gives 0.44. That supports a large change's direction, and not its size. The other quantities are unchecked. No measured shift was compared for Ca. No measured shift was compared for Pb.", "limits": "There is no silicon channel, gate metal or fixed charge, and the layer was put at the interface by hand. The potentials have no explicit long-range electrostatics. PET-MAD's energies favour large dipoles more than r²SCAN's do, so it probably exaggerates differences between layers. The slab's free faces can set its gap. The melt's height is fixed by an assumed volume for each oxide, which the added thickness mostly repeats.", "note": "This is one small glass. Its step scatters from glass to glass by 0.6 to 1.2 V, depending on the layer, so only the mean of many is a prediction. A state's shares are as the DFT code divides it among the atoms, and another division would give other shares.", "zero_of_the_shifts": "The blank only adds HfO₂ to HfO₂, which should shift nothing, yet its vacuum step lies 0.26 ± 0.05 V from that of the stack with no layer, for an unknown cause. So the zero of these shifts is unsure by about that much, and those from the blank were mostly more negative than the measured ones.", "threshold_shift_of_all_cells_V": {"mean": -0.841, "standard_error": 0.073, "cells": 128, "mean_from_the_stack_with_no_layer": -0.576}, "r2SCAN": {"vacuum_step_hafnia_less_silica_eV": -1.106, "slab_gap_eV": 3.562, "highest_filled_state_shares": {"O": 0.93, "Si": 0.05, "Hf": 0.0, "Pb": 0.0, "Ca": 0.01}, "lowest_empty_state_shares": {"O": 0.41, "Si": 0.0, "Hf": 0.59, "Pb": 0.0, "Ca": 0.0}, "threshold_shift_V": 0.652, "largest_force_left_eV_per_angstrom": 0.131, "dopants": {"Ca": {"effective_coordination_number": 5.16, "oxygen_bond_angstrom": 2.347, "share_of_its_oxygens_on_Si": 0.72, "share_of_its_oxygens_on_Hf": 0.28}, "Pb": {"effective_coordination_number": 2.93, "oxygen_bond_angstrom": 2.292, "share_of_its_oxygens_on_Si": 0.7, "share_of_its_oxygens_on_Hf": 0.4}}, "Si_O_Si_bridges": 39, "oxygens_on_one_Si": 18, "O_O_bonds": 0}, "structure_from_the_learned_potentials": {"cell_angstrom": [10.5, 10.5, 29.0], "elements": "O O Si Si Si O O O Si O O Si O O Si O Si O Si Si O O O O O Si O Si O O O O Si O Si Si O O Si O O O O Si O O O O O O Si O O Si O O O O O O Si O Si O Si Si O O O Si Si O O O O O O O Hf O O Hf O Hf O Hf Hf O Hf O Hf Hf O O Hf O O O Hf O O O O O O Hf O O Hf O O Hf O O Hf O Hf O Hf O Hf Hf Hf O Hf O Hf O O O Hf O O O O O O O O O Hf O O Hf Pb Pb O O Ca O O O Pb O Pb Ca Ca O Ca O", "tags": "1110001110011001101110100001111000000010001001111010111100111110101110002211112111212211122112112221222112211121111121111221221112121211221111121111111111111111", "positions_angstrom": [[6.35, 0.601, 10.743], [9.619, 0.943, 10.352], [1.01, 6.567, 11.076], [5.177, 0.056, 6.764], [10.236, 8.836, 7.15], [8.065, 0.122, 8.463], [1.89, 7.769, 17.831], [1.915, 10.324, 10.371], [7.023, 0.796, 13.945], [1.141, 4.42, 7.543], [4.697, 5.555, 5.583], [1.594, 5.504, 13.876], [5.693, 4.81, 10.66], [2.021, 5.082, 5.179], [1.091, 3.98, 5.977], [1.971, 7.886, 11.306], [6.63, 9.678, 11.472], [6.965, 6.523, 6.727], [9.136, 10.136, 9.585], [4.877, 5.272, 9.29], [1.181, 6.207, 9.487], [5.476, 10.496, 8.327], [8.22, 6.847, 9.126], [4.266, 1.364, 6.365], [8.49, 2.088, 6.734], [3.159, 6.142, 5.709], [2.283, 10.496, 5.393], [5.493, 1.216, 9.446], [2.526, 4.356, 14.705], [1.365, 2.329, 10.104], [5.138, 6.121, 12.993], [9.384, 10.019, 6.354], [2.674, 8.983, 5.907], [4.204, 9.258, 6.484], [2.622, 1.268, 6.377], [8.585, 3.684, 6.39], [8.774, 4.814, 7.571], [2.877, 6.382, 7.296], [2.348, 1.164, 9.566], [6.706, 0.15, 6.158], [2.934, 7.616, 5.025], [1.292, 8.655, 6.739], [0.47, 1.905, 12.605], [8.154, 0.487, 6.885], [1.854, 2.555, 5.799], [8.12, 9.073, 10.547], [3.299, 4.791, 9.235], [5.501, 0.745, 14.527], [5.07, 6.846, 9.293], [9.471, 7.399, 6.957], [6.022, 2.882, 17.846], [7.084, 4.106, 5.8], [7.261, 6.944, 11.549], [0.03, 2.167, 11.061], [6.276, 2.5, 9.088], [5.299, 8.819, 11.448], [10.009, 3.853, 5.544], [5.543, 4.683, 7.947], [2.423, 9.866, 12.977], [9.906, 6.9, 11.193], [8.477, 7.35, 10.618], [7.27, 4.62, 12.642], [1.476, 9.454, 11.722], [2.164, 1.002, 7.937], [6.279, 5.697, 11.954], [2.068, 5.464, 8.36], [9.539, 3.415, 11.096], [3.921, 1.4, 9.891], [2.12, 2.676, 17.687], [8.352, 6.4, 7.589], [6.032, 5.204, 6.473], [10.206, 9.215, 8.73], [9.364, 3.341, 22.33], [1.859, 10.202, 21.711], [10.192, 1.703, 20.508], [3.965, 10.471, 17.064], [7.788, 0.311, 15.318], [9.715, 0.105, 18.295], [3.301, 8.602, 22.16], [7.624, 2.092, 13.262], [6.128, 1.27, 17.733], [9.07, 8.636, 17.943], [9.943, 8.686, 23.975], [5.928, 3.777, 21.115], [1.889, 1.607, 23.636], [3.07, 1.566, 21.973], [5.958, 10.238, 16.281], [5.111, 5.742, 21.026], [0.385, 1.524, 17.398], [4.118, 3.384, 22.126], [8.676, 1.423, 22.126], [0.447, 10.38, 20.046], [9.748, 6.59, 18.073], [6.8, 4.758, 22.871], [5.938, 10.378, 21.048], [0.572, 1.262, 15.516], [9.755, 7.036, 22.089], [7.202, 7.749, 23.901], [5.926, 6.622, 22.95], [7.723, 4.428, 20.365], [9.87, 10.177, 21.835], [1.494, 3.558, 21.837], [1.97, 8.654, 23.79], [6.759, 1.882, 21.324], [4.442, 5.778, 16.606], [0.616, 6.928, 23.55], [1.713, 6.817, 21.851], [2.618, 2.109, 20.102], [6.144, 7.322, 19.905], [2.468, 5.157, 20.147], [1.882, 5.033, 23.859], [3.74, 1.533, 18.398], [1.487, 5.469, 12.188], [4.904, 7.877, 18.447], [8.722, 4.872, 18.625], [7.16, 6.376, 18.497], [8.709, 5.245, 22.091], [7.125, 5.953, 15.505], [1.171, 3.64, 19.67], [1.594, 5.2, 17.878], [1.17, 6.766, 19.469], [3.013, 5.178, 22.151], [0.501, 3.39, 23.531], [7.312, 3.75, 17.583], [8.372, 8.545, 22.496], [9.885, 1.425, 23.818], [3.274, 9.011, 18.386], [10.239, 5.108, 20.164], [4.409, 0.091, 19.711], [7.369, 10.339, 22.494], [6.051, 7.033, 16.666], [9.906, 5.216, 23.871], [9.964, 8.672, 16.265], [5.386, 8.393, 21.713], [7.455, 6.892, 21.504], [10.387, 8.475, 19.698], [3.931, 6.769, 23.211], [4.297, 0.026, 22.398], [0.106, 5.237, 14.444], [7.191, 9.106, 20.054], [3.024, 4.46, 16.669], [5.226, 8.488, 15.521], [2.78, 8.271, 20.216], [0.677, 10.275, 23.424], [5.888, 4.427, 14.554], [9.855, 9.965, 14.342], [5.258, 3.059, 19.324], [1.826, 0.235, 18.513], [3.987, 8.06, 13.584], [7.247, 9.98, 12.919], [7.208, 8.818, 17.192], [4.577, 3.064, 16.995], [2.305, 1.507, 13.865], [10.424, 9.447, 11.943], [3.956, 8.589, 9.582], [7.357, 2.923, 10.984], [0.568, 6.779, 16.157], [2.152, 6.924, 14.387], [9.315, 3.75, 13.358], [10.082, 3.265, 18.176]]}, "structure_after_r2SCAN": {"cell_angstrom": [10.5, 10.5, 29.0], "elements": "O O Si Si Si O O O Si O O Si O O Si O Si O Si Si O O O O O Si O Si O O O O Si O Si Si O O Si O O O O Si O O O O O O Si O O Si O O O O O O Si O Si O Si Si O O O Si Si O O O O O O O Hf O O Hf O Hf O Hf Hf O Hf O Hf Hf O O Hf O O O Hf O O O O O O Hf O O Hf O O Hf O O Hf O Hf O Hf O Hf Hf Hf O Hf O Hf O O O Hf O O O O O O O O O Hf O O Hf Pb Pb O O Ca O O O Pb O Pb Ca Ca O Ca O", "tags": "1110001110011001101110100001111000000010001001111010111100111110101110002211112111212211122112112221222112211121111121111221221112121211221111121111111111111111", "positions_angstrom": [[6.234, 0.711, 10.698], [9.508, 1.331, 10.031], [0.821, 6.683, 10.93], [5.177, 0.056, 6.764], [10.236, 8.836, 7.15], [8.065, 0.122, 8.463], [1.524, 7.865, 17.507], [2.034, 10.536, 10.388], [6.815, 0.885, 13.688], [1.141, 4.42, 7.543], [4.697, 5.555, 5.583], [1.375, 5.559, 13.68], [5.665, 4.823, 10.584], [2.021, 5.082, 5.179], [1.091, 3.98, 5.977], [1.699, 8.064, 11.162], [6.448, 9.726, 11.311], [6.965, 6.523, 6.727], [9.24, 10.231, 9.672], [4.841, 5.315, 9.247], [1.112, 6.274, 9.387], [5.476, 10.496, 8.327], [8.106, 6.832, 9.108], [4.266, 1.364, 6.365], [8.49, 2.088, 6.734], [3.159, 6.142, 5.709], [2.283, 10.496, 5.393], [5.502, 1.307, 9.342], [2.276, 4.363, 14.429], [1.375, 2.527, 9.995], [4.946, 6.135, 12.856], [9.384, 10.019, 6.354], [2.674, 8.983, 5.907], [4.204, 9.258, 6.484], [2.622, 1.268, 6.377], [8.585, 3.684, 6.39], [8.774, 4.814, 7.571], [2.877, 6.382, 7.296], [2.377, 1.362, 9.513], [6.706, 0.15, 6.158], [2.934, 7.616, 5.025], [1.292, 8.655, 6.739], [0.302, 2.042, 12.396], [8.154, 0.487, 6.885], [1.854, 2.555, 5.799], [7.88, 9.116, 10.463], [3.271, 4.81, 9.251], [5.275, 0.927, 14.223], [4.99, 6.893, 9.266], [9.471, 7.399, 6.957], [5.633, 2.972, 17.555], [7.084, 4.106, 5.8], [7.098, 7.008, 11.515], [-0.04, 2.427, 10.846], [6.369, 2.498, 8.884], [5.065, 8.936, 11.262], [10.009, 3.853, 5.544], [5.543, 4.683, 7.947], [1.729, 9.901, 12.953], [9.743, 7.051, 11.129], [8.285, 7.45, 10.558], [7.153, 4.674, 12.605], [1.193, 9.63, 11.455], [2.164, 1.002, 7.937], [6.161, 5.727, 11.892], [2.068, 5.464, 8.36], [9.541, 3.729, 10.949], [3.946, 1.654, 9.74], [1.698, 2.743, 17.37], [8.352, 6.4, 7.589], [6.032, 5.204, 6.473], [10.206, 9.215, 8.73], [9.017, 3.43, 21.997], [1.511, 10.29, 21.378], [9.94, 1.808, 20.14], [3.614, 10.556, 16.74], [7.532, 0.437, 15.103], [9.323, 0.136, 18.049], [2.954, 8.69, 21.827], [7.534, 2.09, 12.968], [5.79, 1.371, 17.433], [8.61, 8.656, 17.751], [9.596, 8.774, 23.642], [5.581, 3.857, 20.808], [1.542, 1.695, 23.303], [2.723, 1.654, 21.64], [5.599, 10.366, 15.965], [4.76, 5.831, 20.699], [-0.061, 1.595, 17.146], [3.771, 3.472, 21.793], [8.329, 1.511, 21.792], [0.108, 10.414, 19.724], [9.426, 6.663, 17.789], [6.453, 4.846, 22.538], [5.592, 10.47, 20.712], [0.071, 1.29, 15.262], [9.408, 7.124, 21.756], [6.855, 7.837, 23.568], [5.579, 6.71, 22.616], [7.346, 4.543, 20.02], [9.522, 10.265, 21.502], [1.147, 3.646, 21.504], [1.623, 8.742, 23.457], [6.417, 1.973, 20.994], [4.14, 5.834, 16.335], [0.268, 7.016, 23.217], [1.365, 6.906, 21.518], [2.28, 2.203, 19.78], [5.779, 7.396, 19.595], [2.1, 5.216, 19.818], [1.534, 5.121, 23.526], [3.338, 1.608, 18.078], [1.356, 5.598, 12.014], [4.542, 7.942, 18.139], [8.359, 4.966, 18.296], [6.902, 6.603, 18.176], [8.362, 5.334, 21.758], [6.864, 6.115, 15.294], [0.783, 3.691, 19.368], [1.223, 5.296, 17.554], [0.812, 6.823, 19.138], [2.666, 5.267, 21.818], [0.154, 3.478, 23.198], [6.877, 3.902, 17.267], [8.024, 8.633, 22.163], [9.538, 1.513, 23.485], [2.912, 9.086, 18.056], [9.861, 5.173, 19.854], [4.056, 0.181, 19.388], [7.022, 10.427, 22.161], [5.684, 7.178, 16.358], [9.558, 5.304, 23.538], [9.512, 8.746, 16.056], [5.039, 8.482, 21.38], [7.105, 6.986, 21.18], [10.016, 8.516, 19.429], [3.584, 6.857, 22.878], [3.95, 0.114, 22.065], [-0.122, 5.305, 14.224], [6.859, 9.19, 19.722], [2.681, 4.555, 16.394], [4.862, 8.61, 15.188], [2.422, 8.371, 19.886], [0.33, 10.363, 23.091], [5.701, 4.472, 14.441], [9.459, 9.96, 14.206], [4.893, 3.154, 19.029], [1.467, 0.3, 18.195], [3.685, 8.067, 13.292], [7.006, 9.973, 12.8], [6.797, 8.972, 16.89], [4.178, 3.125, 16.719], [1.957, 1.542, 13.777], [10.122, 9.765, 11.137], [3.823, 8.635, 9.351], [7.394, 3.028, 10.746], [0.199, 6.89, 15.876], [1.927, 6.955, 14.256], [9.167, 3.735, 13.222], [9.656, 3.361, 17.839]]}, "run_times": ["melt and quench of 2 cells with the learned potential PET-MAD, 64 runs (160 atoms): 2,418 to 5,605 s each on 4 vCPUs (AMD EPYC, Intel Xeon).", "r²SCAN relaxation, 128 runs (160 atoms): 101 to 1,026 s each on 16 vCPUs (AMD EPYC, Intel Xeon).", "HSE06 single point, 4 runs (160 atoms): 413 to 654 s each on 16 vCPUs (AMD EPYC)."]}